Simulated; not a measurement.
{"formula": "GdCuO2", "space_group": "P6_3/mmc", "property": "Bader charges", "method": {"name": "r²SCAN, with Bader's analysis of the density", "program": "our DFT code", "known_error": "In our tests on over 100 crystals, our DFT code's and VASP's mean charges of an element differed by 0.01 e in the median, and by about 0.3 e at most, in perchlorates, where our DFT code's match a calculation with all the electrons."}, "notes": ["A Bader charge is not an oxidation state: in a salt it's usually smaller, and in an alloy it also counts how the atoms share the space.", "Our own script averages the atoms' charges, and gives any maximum of the density on a bond between two like atoms of a non-metal or metalloid to those atoms.", "The remaining notes are on the crystal's structure and ground state.", "r²SCAN binds monovalent Cu in oxides too weakly against divalent Cu and the metal, by about 0.1 eV for each Cu atom in our test against measurement. So it makes Cu₂O unstable against CuO and Cu, though the real one is stable.", "The gap in r²SCAN is typically 20 to 30% too narrow, by our tests.", "r²SCAN can choose the wrong magnetic order, or give one to a crystal that really has none."], "structure": {"cell": {"a": 3.612, "c": 11.331}, "sites": [["Gd", "2a", 0, 0, 0], ["Cu", "2c", "1/3", "2/3", 0.25], ["O", "4f", "1/3", "2/3", 0.0909]], "relaxed_in": "r²SCAN", "starting_structure": "a calculated one from the Open Quantum Materials Database"}, "values": {"mean_charges_e": {"Gd": 2.15, "Cu": 0.54, "O": -1.34}, "mean_basin_volumes_Å3": {"Gd": 15.0, "Cu": 20.0, "O": 14.5}}, "ground_state": {"method": "r²SCAN", "program": "our DFT code", "energy_above_hull_meV_per_atom": 21, "magnetic_order": "antiferromagnetic"}, "run_times": {"this_property": ["Our DFT code, r²SCAN single point with Bader charges (32 atoms, 144 k-points, spin-polarised): 2.3 min on 16 vCPUs (AMD EPYC)."]}}